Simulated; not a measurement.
{"formula": "Ca3Zn4Ge4", "space_group": "Immm", "property": "orbital make-up of the electronic states", "method": {"name": "r²SCAN, with Löwdin's projections of the states", "program": "our DFT code", "known_error": "In our tests on 61 crystals, our DFT code and VASP agreed within 0.05 eV on a centre and 1 point on a share nine times in ten, but another choice of orbitals often changes a share by 10 to 60% of itself, and typically moves a centre by 0.1 eV, or by 0.3 for an early metal's d and 0.7 for a metal's p."}, "notes": ["Our DFT code projects the states on free atoms' orbitals, made orthogonal by Löwdin's method, and our own script averages over energy, so counts and shares are approximate.", "A shell's centre is the mean energy of the middle 80% of its filled states, over all its element's atoms, and its marks are the means around their 10% and 90% points. Its count includes its share of the bonds, so a formally empty shell has one too.", "In our tests against measurement (in arXiv:1505.05245 and arXiv:2007.11150), r²SCAN put the d states of Zn and Cd 1.6 to 3.2 eV too high.", "Energies are from the Fermi level, and states are counted down to −17 eV. A shell may have gaps between its marks, so its centre is a mean and needn't be a level. Weight in a distant band can pull a mark far out, and the centre too.", "Densities of states are of both spins, and are converged to about 5%, except beside narrow peaks and in dips. Those at the Fermi level are averaged over about 0.1 eV, so beside a steep edge they take in its tail.", "The rest of the states lies in shells that aren't named, such as most elements' outer s, or in no orbital, as between the atoms. Most metals' empty p shells aren't projected on, so their neighbours' counts and shares take in part of that weight.", "The empty d shell of Ca is projected on for the shares, and not for the counts.", "The d shell of Ca is wide enough to take in part of the neighbours' states, so its weight at the Fermi level can be too high."], "values": {"filled_shells": {"Zn 3d": {"electrons_per_atom": 10.0, "centre_eV": -7.91, "lower_mark_eV": -8.2, "upper_mark_eV": -7.6}, "Ge 4s": {"electrons_per_atom": 1.6, "centre_eV": -9.03, "lower_mark_eV": -10.8, "upper_mark_eV": -4.1}, "Ge 4p": {"electrons_per_atom": 4.0, "centre_eV": -2.92, "lower_mark_eV": -6.4, "upper_mark_eV": -1.0}}, "states_at_the_fermi_level_per_eV_per_atom": 0.23, "mean_states_per_eV_per_atom_in_ranges_from_the_fermi_level": {"−1.5 to 0 eV": 0.3, "−0.3 to 0 eV": 0.21, "0 to 0.3 eV": 0.27, "0 to 1.5 eV": 0.29}, "shares_at_the_fermi_level_percent": {"Ca 3d": 38, "Ge 4p": 34, "Ge 4s": 2, "Zn 3d": 1, "the rest": 25}, "states_at_the_fermi_level_per_eV_per_atom_of_its_element": {"Ca 3d": 0.32, "Zn 3d": 0.008, "Ge 4s": 0.01, "Ge 4p": 0.21}}, "structure": {"cell": {"a": 4.233, "b": 4.215, "c": 25.147}, "sites": [["Ca", "2a", 0, 0, 0], ["Ca", "4j", 0.5, 0, 0.3533], ["Zn", "4i", 0, 0, 0.2507], ["Zn", "4j", 0.5, 0, 0.0946], ["Ge", "4i", 0, 0, 0.4511], ["Ge", "4j", 0.5, 0, 0.1911]], "relaxed_in": "r²SCAN", "starting_structure": "a calculated one from the Open Quantum Materials Database"}, "ground_state": {"method": "r²SCAN", "program": "our DFT code", "energy_above_hull_meV_per_atom": 9, "magnetic_order": "none"}, "notes_on_the_results": {"notes": ["Within 1.5 eV of the Fermi level the density of states, per eV and atom and averaged over about 0.1 eV, is highest (0.51) at +1.45 eV. Within 1.5 eV of the Fermi level it is lowest (0.21) at −0.15 eV."]}, "run_times": {"this_property": ["Our DFT code, r²SCAN single point with density of states, 2 runs (11 atoms, 9×9×9 k-mesh, 16×16×16 k-mesh for the density of states): 58 to 68 s each on 16 vCPUs (AMD EPYC).", "Of these, the runs added for the analysis of the shells (methods run: r²SCAN) used 15 vCPU-minutes.", "Of these, the runs added for the analysis of the Fermi level (methods run: r²SCAN) used 18 vCPU-minutes.", "A calculation may also rest on runs that weren't added for it."]}}